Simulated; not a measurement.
{"formula": "Ti6Ge5", "space_group": "Ibam", "property": "plasma frequency and Fermi velocity", "method": {"name": "r²SCAN", "program": "The DFT code and BoltzTraP2 26.3.1", "known_error": "In our tests on 28 metals, its plasma frequencies missed the measured ones by 13% in the median and were mostly too high, most of all in the magnets Fe and FeSn, at 1.7 and 2.6 times the measured."}, "notes": ["BoltzTraP2 interpolated the bands from 1874 irreducible k-points. The sums over the Fermi surface are at 300 K, without spin–orbit coupling. The plasma frequency is Drude's, unscreened. All electrons are taken to have one mean free path λ, which isn't calculated. Correlations that make electrons heavier are left out."], "values": {"plasma_frequency_eV": 2.02, "rms_fermi_velocity_1e5_m_per_s": 1.63, "resistivity_times_mean_free_path_1e-16_ohm_m2": 22.4, "lowest_plasma_frequency_eV": 1.25, "highest_plasma_frequency_eV": 2.76, "resistivity_times_mean_free_path_along_best_axis_1e-16_ohm_m2": 13.8, "resistivity_times_mean_free_path_along_worst_axis_1e-16_ohm_m2": 42.4}, "structure": {"cell": {"a": 7.932, "b": 16.881, "c": 5.21}, "sites": [["Ti", "8g", 0, 0.3087, 0.25], ["Ti", "8j", 0.1132, 0.142, 0], ["Ti", "8j", 0.242, 0.4372, 0], ["Ge", "4a", 0, 0, 0.25], ["Ge", "8j", 0.0974, 0.5678, 0], ["Ge", "8j", 0.2005, 0.7892, 0]], "relaxed_in": "r²SCAN", "starting_structure": "a measured one from the Crystallography Open Database"}, "ground_state": {"method": "r²SCAN", "program": "dft", "energy_above_hull_meV_per_atom": 15, "magnetic_order": "none"}, "notes_on_the_results": {"notes": ["The plasma frequency is 2.76 eV along c, 1.73 along a and 1.25 along b, with a root mean square of 2.02.", "The resistivity times λ is 13.8 × 10⁻¹⁶ Ω m² along c, 26.2 along a and 42.4 along b, with a harmonic mean of 22.4."]}, "run_times": {"this_property": ["r²SCAN single point with band energies, 10 runs (22 atoms, 135 k-points): from 17 s (bands at 48 k-points) to 1.8 min (bands at 937 k-points) on 16 vCPUs (AMD EPYC), summing to 9.6 min.", "BoltzTraP2, band interpolation and Boltzmann transport, 5 runs (22 atoms): from 3 s (10 bands, 48 irreducible k-points) to 18 s (11 bands, 1,874 irreducible k-points) on 4 vCPUs (Intel Xeon), summing to 32 s.", "Together these used 2.6 vCPU-hours."]}}